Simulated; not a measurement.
{"step": "NH2NH* → NHNH* + H*", "face": "Ru(10-15)", "about": "Part of a network of reactions for the thermal atomic layer deposition of Ru on itself. The slab was cut from the crystal at rev-vdW-DF2's lattice (a = 2.711, c = 4.276 Å), and is 7.2 Å thick, with its lowest 50% of atoms held. It has narrow (0001) terraces, between steps of both close-packed sorts. In rev-vdW-DF2's tests of this slab with Cl, CO and an adatom, a finer k-mesh than the energies' moved an energy of adsorption by up to 0.01 eV (0.6%), a wider cell (where the site was the same) by 0.01 eV (0.6%), and more held layers by 0.13 eV (7.0%), where the percentages are of those energies' mean size.", "method": "Plane-wave PAW DFT in our DFT code. rev-vdW-DF2 made the structures and vibrations, from starts that learned potentials proposed, and r²SCAN+rVV10, optB88-vdW and RPBE are single points on those structures. optB88-vdW is close kin to rev-vdW-DF2, so their agreement shows little, and RPBE has no dispersion, so it binds large fragments too weakly. A star marks what is adsorbed. Each fragment is alone in its cell on a clean face, where a film that grows is crowded and rough. Energies are electronic, with no zero-point energy unless they say so. The slab is Ru80, with its lowest 40 atoms held, in a cell of 1.35 nm² by 22.5 Å, with a dipole correction. Its k-mesh is 2×2 shifted for structures and 3×3 for energies, which are extrapolated from a Gaussian smearing of 0.2 eV. Each energy had a search for lower electronic states. rev-vdW-DF2's also tested for a magnet, and the other methods have spin only where it found one. Wavenumbers are with the slab held still, so by the reduced mass the stretch of a bond to one of its atoms is too low, by up to about half where that atom is much the lighter. Reactants and products are each at their lowest found, and apart, from runs that aren't among those timed here. Atoms count as bonded within 1.22 times the sum of their covalent radii plus 0.1 Å, and hollows of different stacking aren't told apart.", "search": "The learned potential PET-MAD began 18 scans and 40 guesses with the bonds half made, and refined the lowest, which it also tried at 24 other places. Another learned potential climbed from 32 copies of the lowest tops. DFT tried 3 of the lowest paths, and a lower one may exist. Moves between sites and conformers are taken to be faster than the step. One calculator jumped between all these structures, which is the likely cause of any warning on its trajectory's energy.", "known_errors": ["Against 15 barriers of small molecules on Ru, Rh, Ir and NiAl, derived from measurements (three are those of functionals that match molecular beams, one of them RPBE), the mean absolute error was 0.41 eV (46% of the mean size) in rev-vdW-DF2, 0.50 (55%) in r²SCAN+rVV10, 0.35 (39%) in optB88-vdW and 0.16 (18%) in RPBE. On average rev-vdW-DF2 put the 7 from the gas 0.56 eV (77%) too low, the 5 splittings on the surface 0.29 eV (31%) too low and the 3 recombinations 0.28 eV (22%) too high. In rev-vdW-DF2, 29 differences between them of over 0.2 eV (0.87 on average) were 58% off, and 86% had the right sign. So rev-vdW-DF2 missed our pass mark (0.2 eV and 25%, with differences under 50% off and 85% right in sign). RPBE met it. Trends between faces are barely tested. No measured case had a halogen, a precursor or a large ligand, or was on Mo or a silicide.", "A random 162 steps were searched again on PET-MAD alone, about three times as hard and from another seed. In rev-vdW-DF2 its top was over 0.1 eV lower (about 14% of a typical barrier) in 24, and that much higher in 11. Only 10 of the lower ones were converged saddles that lead to the products, and those were at most 0.5 eV lower.", "As a test of the program alone, VASP made r²SCAN+rVV10 single points on the same structures for 1099 steps of smaller fragments without spin. Its barriers differed from our DFT code's by a mean 0.004 eV (0.6% of their mean size), and by at most 0.03."], "outcome": "The top is a saddle that was converged on DFT's forces, with a negative curvature along its mode. DFT relaxations from its two sides gave the structures before and after it. Those could stop at 0.05 eV/Å, so either may be a shelf and no true minimum.", "top_above_the_reactants_eV": {"rev-vdW-DF2": 0.8, "r²SCAN+rVV10": 0.81, "optB88-vdW": 0.87, "RPBE": 1.02, "range": "0.22 eV, 25% of their mean size (0.07 eV without RPBE)"}, "reaction_energy_eV": {"rev-vdW-DF2": -0.52, "r²SCAN+rVV10": -0.61, "optB88-vdW": -0.48, "RPBE": -0.3, "range": "0.31 eV, 65% of their mean size (0.13 eV without RPBE)", "signs": "agree"}, "rates": {"about": "By transition-state theory, at kT/h over the highest in free energy of the top and the two sides, with no tunnelling, diffusion or count of equivalent paths. Where two fragments meet, a constant is per site, and is to be multiplied by both coverages. The adsorbate's atoms vibrate harmonically on a rigid slab, with imaginary modes and those under 50 cm⁻¹ raised to that, which understates the entropy of what is loosely bound.", "°C": [200, 300, 400], "forward": {"rev-vdW-DF2_zero_point_change_to_the_top_eV": -0.23, "rev-vdW-DF2_prefactor_over_the_top_at_300_°C_per_s": "9.2e+12", "log10_rate_constant_per_s": {"rev-vdW-DF2": [6.8, 8.0, 8.8], "r²SCAN+rVV10": [6.7, 7.9, 8.7], "optB88-vdW": [6.0, 7.3, 8.2], "RPBE": [4.5, 6.0, 7.1], "range": [2.3, 2.0, 1.7], "range_without_RPBE": [0.8, 0.7, 0.6]}}, "backward": {"rev-vdW-DF2_zero_point_change_to_the_top_eV": -0.06, "rev-vdW-DF2_prefactor_over_the_top_at_300_°C_per_s": "1.3e+13", "log10_rate_constant_per_s": {"rev-vdW-DF2": [-0.4, 2.0, 3.7], "r²SCAN+rVV10": [-1.4, 1.2, 3.0], "optB88-vdW": [-0.7, 1.8, 3.5], "RPBE": [-0.4, 2.0, 3.7], "range": [1.0, 0.8, 0.7], "range_without_RPBE": [1.0, 0.8, 0.7]}}}, "in_rev-vdW-DF2": {"apart": {"NH2NH*": "N to 2 Ru; N to 1 Ru", "H*": "H to 2 Ru", "NHNH*": "N to 2 Ru (×2)"}, "along_the_path": {"before": {"eV_against_the_top_on_the_structures_mesh": -0.61, "parting_N3–H5_Å": 1.04, "bonded": "N to 2 Ru; N to 1 Ru"}, "top": {"eV_against_the_top_on_the_structures_mesh": 0.0, "parting_N3–H5_Å": 1.42, "bonded": "N to 2 Ru (×2); H to 1 Ru"}, "after": {"eV_against_the_top_on_the_structures_mesh": -1.16, "parting_N3–H5_Å": 3.14, "bonded": "N to 2 Ru (×2); H to 3 Ru"}}, "at_the_top": {"bonds_to_the_slab_Å": {"N1–Ru(s)": [2.05, 2.15], "N3–Ru(s)": [2.14, 2.48], "H5–Ru(s)": [1.92]}, "own_bonds_Å": {"N1–H2": 1.03, "N1–N3": 1.43, "N3–H4": 1.03}, "bader_charge_e": -0.52, "bader_charges_e": {"N1": -0.68, "H2": 0.38, "N3": -0.65, "H4": 0.38, "H5": 0.06}, "work_function_eV": {"clean": 4.87, "with_it": 4.48}, "d_band_centre_of_the_bonded_atoms_when_clean_eV": -1.42, "largest_move_of_a_slab_atom_Å": 0.11, "wavenumbers_cm-1": "1253i 182 264 379 401 501 666 685 814 893 1140 1209 1319 3264 3328", "structure_Å": "N1 0.00 0.00 0.63; H2 -0.54 0.42 1.39; N3 0.15 -1.41 0.80; H4 0.01 -1.70 1.78; H5 -1.03 -1.93 0.23; Ru(s) -0.58 0.48 -1.39; Ru(s) 1.75 0.73 -0.16; Ru(s) -0.28 -2.24 -1.50; Ru(s) 2.01 -1.94 -0.13"}}, "run_times": ["a search for a fragment's poses with the learned potential PET-MAD (85 atoms): 270 s on 16 vCPUs (Intel Xeon).", "a search for a step's saddles with the learned potential PET-MAD (85 atoms): 544 s on 16 vCPUs (Intel Xeon).", "rev-vdW-DF2 search for a saddle and its ends in our DFT code, with the learned potential PET-MAD choosing the steps (85 atoms): 807 s on 16 vCPUs (AMD EPYC).", "rev-vdW-DF2 relaxation of a slab in our DFT code (80 atoms): 45 s on 16 vCPUs (AMD EPYC).", "rev-vdW-DF2 single point on a slab in our DFT code, with a search for lower electronic states, 3 runs (80 to 85 atoms): 29 to 2,526 s each on 16 vCPUs (AMD EPYC, Intel Xeon).", "r²SCAN+rVV10 single point on a slab in our DFT code, with a search for lower electronic states, 2 runs (80 to 85 atoms): 156 to 450 s each on 16 vCPUs (AMD EPYC, Intel Xeon).", "optB88-vdW single point on a slab in our DFT code, with a search for lower electronic states, 2 runs (80 to 85 atoms): 54 to 81 s each on 16 vCPUs (AMD EPYC, Intel Xeon).", "RPBE single point on a slab in our DFT code, with a search for lower electronic states, 2 runs (80 to 85 atoms): 37 to 42 s each on 16 vCPUs (AMD EPYC, Intel Xeon).", "searches for saddles and their ends with a learned potential, and not DFT (85 atoms): 19 s on one shared H100.", "rev-vdW-DF2 force constants of an adsorbate by finite differences in our DFT code (85 atoms): 488 s on 16 vCPUs (AMD EPYC)."]}